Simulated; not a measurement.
{"material": "monolayer MoSSe (S side down) on HfN(100)", "family": "contacts to monolayer semiconductors", "design": {"channel": "S-down-MoSSe", "contact": "HfN", "face": null}, "system": "monolayer MoSSe (S side down) on HfN(100)", "channel": "MoSSe (S side down)", "contact": "HfN", "contact_structure": "rock salt", "contact_face": "(100)", "method": "One unstrained sheet on a slab of the contact, relaxed in r²SCAN+rVV10 by our DFT code, with 0.1 eV of Gaussian smearing, from a structure that the learned potential PET-MAD had chosen and relaxed. The free sheet's HSE06 band edges, with spin–orbit shifts from r²SCAN in VASP, are placed by the electrostatic potential at the sheet's innermost atoms. The values are the cells' weighted mean.", "check_against_measurements": {"summary": "Against published spectra of 18 monolayers on clean conductors (such as those of Bruix et al.), hole barriers were 0.20 eV off (root mean square, and 0.64 at worst), and the change from one channel to another 0.13 eV off, while three monolayer transistors' electron barriers (Xing et al. and Liu et al.) were 0.16 to 0.63 eV under the calculated ones. The change from one contact to another is much less sure: in those spectra it was 0.23 eV off, no better than predicting no change (0.20), and in devices, mostly of thicker flakes that were calculated as one sheet, it was 0.34 eV off against 0.42, a gain that rests on one laboratory's series, with only 5 of 14 large calculated changes measured at half their size or more. One more measured contact gave no result, as its relaxation didn't settle. A later comparison, with one spectrum each of MoSSe, WSSe, PtTe₂, phosphorene, arsenene and PbI₂ (such as that of Sakano et al.), was worse: their hole barriers were 0.38 eV off (0.73 for phosphorene), and a change of channel 0.41 eV, against 0.73 for predicting none. Beyond those, only the dichalcogenides of Mo and W, PtSe₂, InSe and GaSe were compared. The other properties, the metallic compounds and most of the other contacts weren't.", "properties": {"electron barrier": {"bar": "missed, with an error of 0.23 eV in a change of contact in spectra, against 0.20 for predicting no change, though it met the bar in devices and, over all the spectra, for a change of channel", "least_change_taken_as_resolved": "0.45 eV"}, "hole barrier": {"bar": "missed, with an error of 0.23 eV in a change of contact in spectra, against 0.20 for predicting no change, though it met the bar in devices and, over all the spectra, for a change of channel", "least_change_taken_as_resolved": "0.45 eV"}}, "failed": {"a barrier's change between two contacts, against spectra": "an error in a change of 0.23 eV, against a bar of 0.40 and 0.20 for predicting no change, though it beat that against devices"}}, "limits": "This is an ideal, clean and static contact to an undoped sheet, unlike a metal that is evaporated straight onto one. The free sheet's edges are moved rigidly, which leaves out the contact's screening of the gap and the mixing of their states. Barriers read from transistors can be far lower. Only pure Fe, Co and Ni have spin, and no charge density wave is looked for. The sheet can shift one thin slab's work function by up to about 0.3 eV.", "notes": ["its edges are moved with the potential at its middle, so once carriers enter a band that lies on one side, the barriers can be off by about 0.3 eV"], "caution": "Some of these results are doubtful; see the notes after them.", "definitions": "The electron barrier is the sheet's conduction edge less the Fermi level, and the hole barrier the Fermi level less its valence edge. The spacing is between the two facing planes of atoms. The work of separation parts the two without letting either relax.", "free_sheet": {"structure": "Janus 2H", "lattice_A": [3.237, 3.237], "ionisation_energy_eV": 6.376, "electron_affinity_eV": 4.429}, "values": {"electron_barrier_eV": 0.371, "hole_barrier_eV": 1.576, "work_function_of_slab_underside_eV": 2.247, "vacuum_level_change_on_adding_sheet_eV": 1.864, "rigid_work_of_separation_J_per_m2": 1.611, "spacing_between_outer_planes_A": 2.764}, "cells": [{"contact_thickness": "4 planes", "contact_strains": [0.0139, 0.0035], "area_A2": 72.58, "weight": 0.5, "values": {"electron_barrier_eV": 0.402, "hole_barrier_eV": 1.545, "work_function_of_slab_underside_eV": 2.219, "vacuum_level_change_on_adding_sheet_eV": 1.935, "rigid_work_of_separation_J_per_m2": 1.686, "spacing_between_outer_planes_A": 2.749}, "largest_force_eV_per_A": 0.021, "structure_from_learned_potential": {"cell_A": [[3.237, 0.0, 0.0], [0.0, 22.424, 0.0], [0.0, 0.0, 27.171]], "symbols": ["Mo", "S", "Se", "Mo", "S", "Se", "Mo", "S", "Se", "Mo", "S", "Se", "Mo", "S", "Se", "Mo", "S", "Se", "Mo", "S", "Se", "Mo", "S", "Se", "Hf", "Hf", "Hf", "Hf", "Hf", "Hf", "Hf", "N", "N", "N", "N", "N", "N", "N", "Hf", "Hf", "Hf", "Hf", "Hf", "Hf", "Hf", "N", "N", "N", "N", "N", "N", "N", "Hf", "Hf", "Hf", "Hf", "Hf", "Hf", "Hf", "N", "N", "N", "N", "N", "N", "N", "Hf", "Hf", "Hf", "Hf", "Hf", "Hf", "Hf", "N", "N", "N", "N", "N", "N", "N"], "positions_A": [[2.374, 6.084, 18.477], [2.412, 7.899, 16.944], [2.393, 7.944, 20.171], [4.013, 8.83, 18.448], [3.964, 10.533, 16.766], [3.995, 10.79, 20.002], [2.374, 11.572, 18.224], [2.459, 13.322, 16.564], [2.417, 13.562, 19.768], [4.041, 14.392, 18.032], [3.951, 16.23, 16.463], [3.992, 16.339, 19.648], [2.364, 17.25, 17.955], [2.455, 19.16, 16.45], [2.414, 19.145, 19.625], [4.04, 20.126, 17.966], [3.943, 22.097, 16.509], [3.984, 21.943, 19.704], [2.355, 22.979, 18.078], [2.44, 24.971, 16.688], [2.404, 24.709, 19.906], [4.03, 25.767, 18.296], [3.976, 27.705, 16.893], [3.998, 27.506, 20.126], [-0.052, 19.215, 13.826], [0.053, 16.026, 13.828], [-0.054, 12.832, 13.838], [0.036, 9.627, 13.825], [0.014, 6.398, 13.815], [-0.048, 3.181, 13.829], [0.058, -0.017, 13.833], [1.624, 20.81, 13.783], [1.625, 17.623, 13.777], [1.612, 14.432, 13.787], [1.631, 11.228, 13.816], [1.619, 8.011, 13.828], [1.624, 4.79, 13.822], [1.617, 1.581, 13.809], [1.618, 20.822, 11.551], [1.618, 17.619, 11.551], [1.618, 14.416, 11.551], [1.618, 11.212, 11.551], [1.618, 8.009, 11.551], [1.618, 4.805, 11.551], [1.618, 1.602, 11.551], [0.0, 0.0, 11.674], [0.0, 19.221, 11.674], [0.0, 16.017, 11.674], [0.0, 12.814, 11.674], [0.0, 9.61, 11.674], [0.0, 6.407, 11.674], [0.0, 3.204, 11.674], [0.0, 0.0, 9.36], [0.0, 19.221, 9.36], [0.0, 16.017, 9.36], [0.0, 12.814, 9.36], [0.0, 9.61, 9.36], [0.0, 6.407, 9.36], [0.0, 3.204, 9.36], [1.618, 1.602, 9.28], [1.618, 20.822, 9.28], [1.618, 17.619, 9.28], [1.618, 14.416, 9.28], [1.618, 11.212, 9.28], [1.618, 8.009, 9.28], [1.618, 4.805, 9.28], [1.618, 1.602, 7.178], [1.618, 20.822, 7.178], [1.618, 17.619, 7.178], [1.618, 14.416, 7.178], [1.618, 11.212, 7.178], [1.618, 8.009, 7.178], [1.618, 4.805, 7.178], [0.0, 3.204, 7.0], [0.0, 0.0, 7.0], [0.0, 19.221, 7.0], [0.0, 16.017, 7.0], [0.0, 12.814, 7.0], [0.0, 9.61, 7.0], [0.0, 6.407, 7.0]]}, "structure_after_dft": {"cell_A": [[3.237, 0.0, 0.0], [0.0, 22.424, 0.0], [0.0, 0.0, 27.171]], "symbols": ["Mo", "S", "Se", "Mo", "S", "Se", "Mo", "S", "Se", "Mo", "S", "Se", "Mo", "S", "Se", "Mo", "S", "Se", "Mo", "S", "Se", "Mo", "S", "Se", "Hf", "Hf", "Hf", "Hf", "Hf", "Hf", "Hf", "N", "N", "N", "N", "N", "N", "N", "Hf", "Hf", "Hf", "Hf", "Hf", "Hf", "Hf", "N", "N", "N", "N", "N", "N", "N", "Hf", "Hf", "Hf", "Hf", "Hf", "Hf", "Hf", "N", "N", "N", "N", "N", "N", "N", "Hf", "Hf", "Hf", "Hf", "Hf", "Hf", "Hf", "N", "N", "N", "N", "N", "N", "N"], "positions_A": [[2.393, 6.141, 18.35], [2.455, 7.953, 16.816], [2.434, 7.963, 20.084], [4.056, 8.844, 18.35], [3.986, 10.583, 16.7], [4.016, 10.79, 19.941], [2.398, 11.629, 18.176], [2.489, 13.348, 16.505], [2.451, 13.57, 19.787], [4.084, 14.312, 18.018], [3.942, 16.239, 16.508], [3.976, 16.333, 19.618], [2.352, 17.378, 17.955], [2.454, 19.171, 16.388], [2.425, 19.18, 19.707], [4.06, 20.014, 17.952], [3.943, 22.055, 16.512], [3.979, 21.976, 19.603], [2.361, 23.116, 17.995], [2.481, 25.021, 16.523], [2.438, 24.777, 19.858], [4.068, 25.778, 18.172], [3.99, 27.742, 16.769], [4.015, 27.535, 19.994], [-0.009, 19.221, 13.867], [0.024, 16.031, 13.886], [-0.039, 12.834, 13.88], [0.025, 9.627, 13.876], [0.017, 6.396, 13.871], [-0.033, 3.183, 13.89], [0.022, -0.018, 13.893], [1.622, 20.818, 13.782], [1.622, 17.617, 13.782], [1.603, 14.439, 13.796], [1.629, 11.228, 13.809], [1.609, 8.011, 13.825], [1.626, 4.792, 13.817], [1.607, 1.572, 13.796], [1.618, 20.822, 11.569], [1.618, 17.619, 11.569], [1.618, 14.416, 11.569], [1.618, 11.212, 11.569], [1.618, 8.009, 11.569], [1.618, 4.805, 11.569], [1.618, 1.602, 11.569], [0.0, 0.0, 11.734], [0.0, 19.221, 11.734], [0.0, 16.017, 11.734], [0.0, 12.814, 11.734], [0.0, 9.61, 11.734], [0.0, 6.407, 11.734], [0.0, 3.204, 11.734], [0.0, 0.0, 9.432], [0.0, 19.221, 9.432], [0.0, 16.017, 9.432], [0.0, 12.814, 9.432], [0.0, 9.61, 9.432], [0.0, 6.407, 9.432], [0.0, 3.204, 9.432], [1.618, 1.602, 9.306], [1.618, 20.822, 9.306], [1.618, 17.619, 9.306], [1.618, 14.416, 9.306], [1.618, 11.212, 9.306], [1.618, 8.009, 9.306], [1.618, 4.805, 9.306], [1.618, 1.602, 7.236], [1.618, 20.822, 7.236], [1.618, 17.619, 7.236], [1.618, 14.416, 7.236], [1.618, 11.212, 7.236], [1.618, 8.009, 7.236], [1.618, 4.805, 7.236], [0.0, 3.204, 7.081], [0.0, 0.0, 7.081], [0.0, 19.221, 7.081], [0.0, 16.017, 7.081], [0.0, 12.814, 7.081], [0.0, 9.61, 7.081], [0.0, 6.407, 7.081]]}}, {"contact_thickness": "5 planes", "contact_strains": [0.0139, 0.0035], "area_A2": 72.58, "weight": 0.5, "values": {"electron_barrier_eV": 0.34, "hole_barrier_eV": 1.607, "work_function_of_slab_underside_eV": 2.274, "vacuum_level_change_on_adding_sheet_eV": 1.794, "rigid_work_of_separation_J_per_m2": 1.536, "spacing_between_outer_planes_A": 2.778}, "largest_force_eV_per_A": 0.006, "structure_from_learned_potential": {"cell_A": [[3.237, 0.0, 0.0], [0.0, 22.424, 0.0], [0.0, 0.0, 29.451]], "symbols": ["Mo", "S", "Se", "Mo", "S", "Se", "Mo", "S", "Se", "Mo", "S", "Se", "Mo", "S", "Se", "Mo", "S", "Se", "Mo", "S", "Se", "Mo", "S", "Se", "Hf", "Hf", "Hf", "Hf", "Hf", "Hf", "Hf", "N", "N", "N", "N", "N", "N", "N", "Hf", "Hf", "Hf", "Hf", "Hf", "Hf", "Hf", "N", "N", "N", "N", "N", "N", "N", "Hf", "Hf", "Hf", "Hf", "Hf", "Hf", "Hf", "N", "N", "N", "N", "N", "N", "N", "Hf", "Hf", "Hf", "Hf", "Hf", "Hf", "Hf", "N", "N", "N", "N", "N", "N", "N", "Hf", "Hf", "Hf", "Hf", "Hf", "Hf", "Hf", "N", "N", "N", "N", "N", "N", "N"], "positions_A": [[2.414, 0.143, 20.563], [2.472, 2.087, 19.17], [2.45, 1.88, 22.396], [4.074, 2.891, 20.752], [4.041, 4.704, 19.218], [4.059, 4.747, 22.451], [2.439, 5.63, 20.724], [2.491, 7.333, 19.046], [2.46, 7.596, 22.273], [4.081, 8.38, 20.497], [3.995, 10.121, 18.827], [4.039, 10.37, 22.038], [2.412, 11.189, 20.297], [2.507, 13.029, 18.727], [2.464, 13.145, 21.904], [4.09, 14.059, 20.212], [3.994, 15.964, 18.706], [4.036, 15.949, 21.887], [2.407, 16.926, 20.224], [2.507, 18.901, 18.772], [2.464, 18.745, 21.962], [4.092, 19.788, 20.338], [4.005, 21.78, 18.949], [4.043, 21.509, 22.174], [-0.059, 19.204, 16.102], [0.054, 16.013, 16.093], [-0.054, 12.823, 16.097], [0.056, 9.63, 16.107], [-0.034, 6.424, 16.09], [-0.011, 3.194, 16.079], [0.053, -0.022, 16.098], [1.626, 20.801, 16.082], [1.618, 17.608, 16.055], [1.617, 14.42, 16.047], [1.63, 11.23, 16.059], [1.612, 8.026, 16.092], [1.623, 4.808, 16.104], [1.62, 1.587, 16.098], [1.618, 20.822, 13.834], [1.618, 17.619, 13.834], [1.618, 14.416, 13.834], [1.618, 11.212, 13.834], [1.618, 8.009, 13.834], [1.618, 4.805, 13.834], [1.618, 1.602, 13.834], [0.0, 0.0, 13.915], [0.0, 19.221, 13.915], [0.0, 16.017, 13.915], [0.0, 12.814, 13.915], [0.0, 9.61, 13.915], [0.0, 6.407, 13.915], [0.0, 3.204, 13.915], [0.0, 0.0, 11.602], [0.0, 19.221, 11.602], [0.0, 16.017, 11.602], [0.0, 12.814, 11.602], [0.0, 9.61, 11.602], [0.0, 6.407, 11.602], [0.0, 3.204, 11.602], [1.618, 1.602, 11.587], [1.618, 20.822, 11.587], [1.618, 17.619, 11.587], [1.618, 14.416, 11.587], [1.618, 11.212, 11.587], [1.618, 8.009, 11.587], [1.618, 4.805, 11.587], [1.618, 1.602, 9.351], [1.618, 20.822, 9.351], [1.618, 17.619, 9.351], [1.618, 14.416, 9.351], [1.618, 11.212, 9.351], [1.618, 8.009, 9.351], [1.618, 4.805, 9.351], [0.0, 3.204, 9.326], [0.0, 0.0, 9.326], [0.0, 19.221, 9.326], [0.0, 16.017, 9.326], [0.0, 12.814, 9.326], [0.0, 9.61, 9.326], [0.0, 6.407, 9.326], [0.0, 3.204, 7.193], [0.0, 0.0, 7.193], [0.0, 19.221, 7.193], [0.0, 16.017, 7.193], [0.0, 12.814, 7.193], [0.0, 9.61, 7.193], [0.0, 6.407, 7.193], [1.618, 4.805, 7.0], [1.618, 1.602, 7.0], [1.618, 20.822, 7.0], [1.618, 17.619, 7.0], [1.618, 14.416, 7.0], [1.618, 11.212, 7.0], [1.618, 8.009, 7.0]]}, "structure_after_dft": {"cell_A": [[3.237, 0.0, 0.0], [0.0, 22.424, 0.0], [0.0, 0.0, 29.451]], "symbols": ["Mo", "S", "Se", "Mo", "S", "Se", "Mo", "S", "Se", "Mo", "S", "Se", "Mo", "S", "Se", "Mo", "S", "Se", "Mo", "S", "Se", "Mo", "S", "Se", "Hf", "Hf", "Hf", "Hf", "Hf", "Hf", "Hf", "N", "N", "N", "N", "N", "N", "N", "Hf", "Hf", "Hf", "Hf", "Hf", "Hf", "Hf", "N", "N", "N", "N", "N", "N", "N", "Hf", "Hf", "Hf", "Hf", "Hf", "Hf", "Hf", "N", "N", "N", "N", "N", "N", "N", "Hf", "Hf", "Hf", "Hf", "Hf", "Hf", "Hf", "N", "N", "N", "N", "N", "N", "N", "Hf", "Hf", "Hf", "Hf", "Hf", "Hf", "Hf", "N", "N", "N", "N", "N", "N", "N"], "positions_A": [[2.369, 0.143, 20.476], [2.439, 2.101, 19.09], [2.419, 1.883, 22.315], [4.042, 2.913, 20.672], [3.998, 4.723, 19.14], [4.013, 4.746, 22.396], [2.392, 5.624, 20.662], [2.454, 7.346, 18.997], [2.426, 7.585, 22.231], [4.041, 8.402, 20.458], [3.944, 10.115, 18.777], [3.986, 10.364, 22.04], [2.355, 11.11, 20.271], [2.52, 13.021, 18.752], [2.477, 13.124, 21.867], [4.102, 14.144, 20.197], [3.966, 15.968, 18.66], [4.004, 15.964, 21.934], [2.368, 16.841, 20.205], [2.503, 18.863, 18.768], [2.46, 18.757, 21.888], [4.082, 19.871, 20.274], [3.958, 21.809, 18.835], [4.0, 21.542, 22.135], [-0.058, 19.199, 16.118], [0.052, 16.017, 16.094], [-0.055, 12.829, 16.114], [0.06, 9.635, 16.112], [-0.033, 6.425, 16.099], [-0.021, 3.194, 16.089], [0.061, -0.022, 16.118], [1.628, 20.791, 16.091], [1.614, 17.607, 16.073], [1.616, 14.414, 16.072], [1.628, 11.234, 16.084], [1.614, 8.026, 16.099], [1.62, 4.81, 16.117], [1.618, 1.585, 16.112], [1.618, 20.822, 13.866], [1.618, 17.619, 13.866], [1.618, 14.416, 13.866], [1.618, 11.212, 13.866], [1.618, 8.009, 13.866], [1.618, 4.805, 13.866], [1.618, 1.602, 13.866], [0.0, 0.0, 13.899], [0.0, 19.221, 13.899], [0.0, 16.017, 13.899], [0.0, 12.814, 13.899], [0.0, 9.61, 13.899], [0.0, 6.407, 13.899], [0.0, 3.204, 13.899], [0.0, 0.0, 11.614], [0.0, 19.221, 11.614], [0.0, 16.017, 11.614], [0.0, 12.814, 11.614], [0.0, 9.61, 11.614], [0.0, 6.407, 11.614], [0.0, 3.204, 11.614], [1.618, 1.602, 11.62], [1.618, 20.822, 11.62], [1.618, 17.619, 11.62], [1.618, 14.416, 11.62], [1.618, 11.212, 11.62], [1.618, 8.009, 11.62], [1.618, 4.805, 11.62], [1.618, 1.602, 9.375], [1.618, 20.822, 9.375], [1.618, 17.619, 9.375], [1.618, 14.416, 9.375], [1.618, 11.212, 9.375], [1.618, 8.009, 9.375], [1.618, 4.805, 9.375], [0.0, 3.204, 9.369], [0.0, 0.0, 9.369], [0.0, 19.221, 9.369], [0.0, 16.017, 9.369], [0.0, 12.814, 9.369], [0.0, 9.61, 9.369], [0.0, 6.407, 9.369], [0.0, 3.204, 7.232], [0.0, 0.0, 7.232], [0.0, 19.221, 7.232], [0.0, 16.017, 7.232], [0.0, 12.814, 7.232], [0.0, 9.61, 7.232], [0.0, 6.407, 7.232], [1.618, 4.805, 7.049], [1.618, 1.602, 7.049], [1.618, 20.822, 7.049], [1.618, 17.619, 7.049], [1.618, 14.416, 7.049], [1.618, 11.212, 7.049], [1.618, 8.009, 7.049]]}}], "notes_on_the_results": {"notes": ["the sheet is polar, so its ionisation energy and affinity are those of the side that faces the contact; on the free sheet's far side the vacuum level differs from that side's by −0.74 eV, in r²SCAN", "the sheet is chemically bound, by over 1 J/m², so mixed states may lie in its gap, and the barriers only say where the free sheet's edges would lie"]}, "run_times": ["starting structure from the learned potential PET-MAD, 2 runs (80 to 94 atoms): 32 to 66 s each on 16 vCPUs (AMD EPYC, Intel Xeon).", "r²SCAN+rVV10 relaxation in our DFT code, 2 runs (80 to 94 atoms): 3,348 to 3,647 s each on 16 vCPUs (AMD EPYC).", "r²SCAN+rVV10 single point in our DFT code, 2 runs (80 to 94 atoms): 274 to 310 s each on 60 vCPUs (AMD EPYC).", "r²SCAN+rVV10 single points on the whole and its two parts in our DFT code, 2 runs (80 to 94 atoms): 619 to 1,422 s each on 16 vCPUs (AMD EPYC, Intel Xeon)."]}